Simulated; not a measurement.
{"material": "amorphous SiO₂/largely crystalline HfO₂ with an oxide layer of 50% Li and 50% P", "family": "dipole layers between amorphous silica and largely crystalline hafnia", "design": {"dopant": "Li", "codopant": "P", "share": 50}, "added_cations_1e14_per_cm2": {"Li": 3.63, "P": 3.63}, "method": "Learned potentials made this structure. NEP89 quenched the two films, and PET-MAD relaxed them, and then, with every mass set to 25 u, melted the middle of the stack at 5000 K, held it at 3200 K for 4.5 ps, cooled it to 1400 K in 9 ps and then to 100 K, and relaxed it. r²SCAN at 500 eV (PAW, Γ point, dipole correction) then relaxed it for up to 12 steps, towards 0.12 eV/Å. Atoms tagged 0 stayed where the potentials put them, and those tagged 2 moved as one body. The undoped stacks' and crystalline oxides' values were calculated beforehand in the DFT code, with the same PAW files. A threshold shift is the vacuum step of a blank, which is the same stack with a layer of HfO₂, less this stack's. In trials with P alone, no chain of bonds joined the silica to the hafnia in 3 of 16 cells. The shift of such a cell is that of two separate faces with the oxide between them, and not of a bonded gate stack.", "check_against_measurements": "This method missed its check: for six elements, differences between mean shifts were 0.32 V off, where 0.25 was allowed and predicting no change gives 0.44. That supports a large change's direction, and not its size. The other quantities are unchecked. No measured shift was compared for Li. No measured shift was compared for P.", "limits": "There is no silicon channel, gate metal or fixed charge, and the layer was put at the interface by hand. The potentials have no explicit long-range electrostatics. PET-MAD's energies favour large dipoles more than r²SCAN's do, so it probably exaggerates differences between layers. The slab's free faces can set its gap. The melt's height is fixed by an assumed volume for each oxide, which the added thickness mostly repeats.", "note": "This is one small glass. Its step scatters from glass to glass by 0.6 to 1.2 V, depending on the layer, so only the mean of many is a prediction. A state's shares are as the DFT code divides it among the atoms, and another division would give other shares.", "zero_of_the_shifts": "The blank only adds HfO₂ to HfO₂, which should shift nothing, yet its vacuum step lies 0.26 ± 0.05 V from that of the stack with no layer, for an unknown cause. So the zero of these shifts is unsure by about that much, and those from the blank were mostly more negative than the measured ones.", "threshold_shift_of_all_cells_V": {"mean": -0.717, "standard_error": 0.1, "cells": 127, "mean_from_the_stack_with_no_layer": -0.445}, "r2SCAN": {"vacuum_step_hafnia_less_silica_eV": 0.781, "slab_gap_eV": 3.585, "highest_filled_state_shares": {"O": 0.95, "Si": 0.0, "Hf": 0.05, "P": 0.0, "Li": 0.0}, "lowest_empty_state_shares": {"O": 0.72, "Si": 0.27, "Hf": 0.0, "P": 0.0, "Li": 0.0}, "threshold_shift_V": -2.708, "largest_force_left_eV_per_angstrom": 0.112, "dopants": {"Li": {"effective_coordination_number": 3.43, "oxygen_bond_angstrom": 1.984, "share_of_its_oxygens_on_Si": 0.07, "share_of_its_oxygens_on_Hf": 0.71}, "P": {"effective_coordination_number": 3.88, "oxygen_bond_angstrom": 1.537, "share_of_its_oxygens_on_Si": 0.25, "share_of_its_oxygens_on_Hf": 0.5}}, "Si_O_Si_bridges": 46, "oxygens_on_one_Si": 4, "O_O_bonds": 0}, "structure_from_the_learned_potentials": {"cell_angstrom": [10.5, 10.5, 29.0], "elements": "O O O O Si O O Si Si Si O O Si O O O O Si Si O O O O O Si Si O Si O O O O O Si Si Si O Si Si Si Si O O O O O O Si O O O O O O O O O O Si Si Si O O Si O O Si O O O Si O O O O O Hf O O Hf O O O O Hf O O O O O O O Hf O Hf O Hf O O Hf O O Hf Hf Hf Hf O Hf Hf O O Hf O O Hf O O O O O O Hf Hf O Hf O O O O O Hf Hf Hf O O Hf O Hf O O Hf O O O P P O Li Li O P O O O Li O O O Li O O P O O", "tags": "10110100000110001001000101100101011111111000110110010101111011101001000121111222212212211111221112221112111221121212212121112112121222221221122211111111111111111111", "positions_angstrom": [[2.08, 6.008, 10.545], [8.428, 9.501, 7.448], [1.274, 2.534, 9.626], [10.052, 7.374, 13.041], [6.46, 1.243, 5.972], [7.913, 7.2, 11.842], [7.334, 5.438, 5.689], [0.918, 10.482, 6.486], [5.293, 10.36, 8.217], [8.407, 6.592, 6.147], [3.147, 2.494, 6.055], [8.811, 4.982, 12.709], [6.774, 8.099, 11.212], [2.041, 4.934, 6.025], [6.105, 4.55, 7.939], [6.341, 0.931, 7.564], [5.132, 10.381, 9.821], [0.314, 2.493, 8.299], [7.405, 8.448, 8.144], [2.042, 9.949, 10.11], [0.814, 1.424, 7.209], [8.409, 8.034, 5.317], [5.873, 8.886, 7.755], [5.007, 5.156, 10.177], [0.693, 5.272, 6.893], [5.219, 10.429, 11.435], [5.674, 1.436, 11.878], [3.574, 0.929, 6.1], [9.287, 2.164, 8.692], [5.382, 2.706, 9.633], [3.861, 0.274, 7.576], [3.806, 10.076, 12.088], [2.281, 0.068, 5.588], [0.718, 9.495, 9.293], [1.07, 7.751, 13.457], [2.226, 5.294, 12.01], [4.693, 2.713, 13.967], [0.776, 6.478, 9.701], [9.177, 1.298, 10.055], [9.278, 6.409, 12.007], [2.243, 10.199, 11.706], [7.872, 6.982, 7.639], [10.147, 10.115, 5.538], [5.003, 0.852, 5.302], [6.417, 9.484, 11.958], [0.377, 8.023, 9.804], [0.218, 3.897, 7.558], [6.476, 2.226, 10.711], [1.75, 1.225, 11.976], [9.927, 5.966, 6.122], [1.153, 6.205, 8.121], [5.392, 7.256, 11.429], [7.592, 0.254, 5.312], [1.499, 9.046, 12.57], [3.555, 4.084, 8.066], [7.595, 1.147, 10.262], [3.786, 5.174, 12.377], [7.336, 3.472, 11.333], [0.994, 2.464, 11.25], [6.264, 4.364, 6.307], [5.121, 5.687, 11.684], [9.974, 10.415, 9.81], [10.026, 5.893, 10.639], [4.898, 4.13, 8.979], [9.888, 2.11, 11.299], [6.743, 2.852, 5.857], [3.355, 4.049, 6.44], [1.449, 3.858, 11.951], [0.94, 9.397, 7.69], [4.732, 4.597, 5.752], [8.635, 9.6, 5.839], [7.362, 8.437, 9.749], [4.523, 9.583, 21.883], [8.443, 0.635, 16.233], [8.6, 9.48, 17.98], [8.438, 4.147, 20.074], [9.232, 4.447, 18.225], [7.292, 0.837, 23.642], [1.994, 9.582, 21.676], [0.752, 2.584, 23.265], [7.292, 7.839, 23.654], [7.984, 6.103, 18.178], [7.292, 4.332, 23.648], [4.849, 4.338, 23.691], [7.077, 9.709, 19.613], [4.848, 7.832, 23.694], [4.527, 2.586, 21.878], [0.305, 3.097, 18.648], [5.655, 2.648, 18.062], [8.467, 0.897, 19.938], [2.968, 4.327, 19.998], [2.176, 7.404, 17.335], [5.997, 2.584, 23.271], [9.77, 9.583, 21.885], [2.118, 9.547, 19.424], [5.862, 8.176, 19.509], [7.007, 2.599, 19.589], [4.85, 0.836, 23.694], [7.243, 6.092, 21.693], [5.996, 9.583, 23.274], [0.66, 8.127, 19.478], [3.145, 7.798, 20.004], [9.739, 1.098, 18.008], [0.747, 6.084, 23.267], [4.345, 4.235, 18.224], [1.867, 2.378, 19.666], [3.217, 0.831, 20.042], [3.409, 7.834, 22.162], [5.991, 6.085, 23.274], [8.333, 2.625, 17.917], [0.448, 1.652, 16.545], [8.656, 7.836, 22.176], [4.494, 3.929, 16.172], [7.242, 9.585, 21.689], [6.513, 6.266, 19.603], [4.526, 6.086, 21.874], [10.104, 4.338, 23.696], [10.025, 4.28, 16.335], [2.045, 7.837, 23.64], [5.847, 0.801, 19.796], [9.772, 6.087, 21.881], [2.016, 6.233, 19.266], [4.57, 0.917, 18.107], [5.833, 4.334, 19.824], [3.412, 4.335, 22.159], [4.867, 6.128, 18.35], [2.35, 4.913, 17.685], [1.999, 2.586, 21.676], [0.746, 0.636, 19.33], [2.045, 4.331, 23.634], [1.302, 3.494, 16.67], [3.414, 0.834, 22.16], [8.66, 4.336, 22.174], [10.105, 0.835, 23.694], [9.774, 2.588, 21.882], [0.75, 9.582, 23.266], [10.239, 7.512, 16.648], [8.662, 0.835, 22.171], [2.045, 0.832, 23.63], [4.211, 1.349, 16.024], [9.516, 7.542, 18.57], [1.996, 6.09, 21.681], [10.103, 7.832, 23.698], [7.247, 2.59, 21.687], [1.12, 8.164, 16.544], [7.502, 4.152, 12.746], [1.436, 8.176, 14.984], [2.031, 0.57, 16.238], [4.376, 7.977, 18.312], [1.051, 9.608, 17.04], [4.026, 2.746, 15.298], [3.534, 9.727, 18.023], [6.393, 10.291, 17.516], [7.435, 8.801, 15.702], [6.189, 1.794, 13.834], [0.059, 5.787, 18.98], [7.567, 3.177, 13.859], [6.297, 5.139, 12.713], [8.777, 2.729, 15.669], [8.316, 7.913, 20.113], [2.971, 2.388, 18.006], [7.652, 9.887, 16.654], [2.468, 2.935, 15.127], [1.763, 6.321, 13.16]]}, "structure_after_r2SCAN": {"cell_angstrom": [10.5, 10.5, 29.0], "elements": "O O O O Si O O Si Si Si O O Si O O O O Si Si O O O O O Si Si O Si O O O O O Si Si Si O Si Si Si Si O O O O O O Si O O O O O O O O O O Si Si Si O O Si O O Si O O O Si O O O O O Hf O O Hf O O O O Hf O O O O O O O Hf O Hf O Hf O O Hf O O Hf Hf Hf Hf O Hf Hf O O Hf O O Hf O O O O O O Hf Hf O Hf O O O O O Hf Hf Hf O O Hf O Hf O O Hf O O O P P O Li Li O P O O O Li O O O Li O O P O O", "tags": "10110100000110001001000101100101011111111000110110010101111011101001000121111222212212211111221112221112111221121212212121112112121222221221122211111111111111111111", "positions_angstrom": [[1.943, 6.074, 10.604], [8.428, 9.501, 7.448], [1.265, 2.511, 9.624], [9.868, 7.411, 12.674], [6.46, 1.243, 5.972], [7.711, 6.974, 11.574], [7.334, 5.438, 5.689], [0.918, 10.482, 6.486], [5.293, 10.36, 8.217], [8.407, 6.592, 6.147], [3.147, 2.494, 6.055], [8.67, 4.933, 12.664], [6.698, 8.106, 11.13], [2.041, 4.934, 6.025], [6.105, 4.55, 7.939], [6.341, 0.931, 7.564], [5.138, 10.384, 9.82], [0.314, 2.493, 8.299], [7.405, 8.448, 8.144], [2.014, 9.857, 10.079], [0.814, 1.424, 7.209], [8.409, 8.034, 5.317], [5.873, 8.886, 7.755], [4.881, 5.137, 10.183], [0.693, 5.272, 6.893], [5.2, 10.41, 11.45], [5.598, 1.441, 11.878], [3.574, 0.929, 6.1], [9.287, 2.164, 8.692], [5.346, 2.686, 9.594], [3.861, 0.274, 7.576], [3.779, 10.026, 12.054], [2.281, 0.068, 5.588], [0.661, 9.462, 9.29], [0.811, 7.731, 13.325], [2.1, 5.321, 12.053], [3.728, 2.712, 13.723], [0.683, 6.461, 9.675], [9.155, 1.307, 10.062], [9.119, 6.292, 11.81], [2.216, 10.132, 11.674], [7.872, 6.982, 7.639], [10.147, 10.115, 5.538], [5.003, 0.852, 5.302], [6.416, 9.467, 11.946], [0.223, 7.993, 9.742], [0.218, 3.897, 7.558], [6.415, 2.211, 10.703], [1.701, 1.151, 11.928], [9.927, 5.966, 6.122], [1.153, 6.205, 8.121], [5.257, 7.349, 11.253], [7.592, 0.254, 5.312], [1.468, 8.959, 12.495], [3.555, 4.084, 8.066], [7.571, 1.167, 10.277], [3.66, 5.391, 12.403], [7.198, 3.528, 11.263], [0.979, 2.435, 11.254], [6.264, 4.364, 6.307], [4.978, 5.805, 11.631], [9.95, 10.421, 9.802], [9.896, 5.762, 10.467], [4.898, 4.13, 8.979], [9.865, 2.118, 11.296], [6.743, 2.852, 5.857], [3.355, 4.049, 6.44], [1.435, 3.844, 11.912], [0.94, 9.397, 7.69], [4.732, 4.597, 5.752], [8.635, 9.6, 5.839], [7.38, 8.546, 9.733], [3.361, 9.768, 21.561], [7.218, 0.881, 15.912], [7.498, 9.676, 17.607], [7.222, 4.43, 19.715], [8.11, 4.628, 17.855], [6.13, 1.022, 23.321], [0.832, 9.766, 21.355], [-0.41, 2.768, 22.943], [6.13, 8.024, 23.332], [6.904, 6.303, 17.757], [6.13, 4.517, 23.327], [3.687, 4.522, 23.369], [5.922, 9.839, 19.294], [3.687, 8.016, 23.372], [3.366, 2.77, 21.556], [-0.85, 3.267, 18.339], [4.476, 2.821, 17.766], [7.325, 1.067, 19.609], [1.822, 4.499, 19.671], [1.183, 7.569, 17.208], [4.835, 2.769, 22.95], [8.609, 9.768, 21.564], [1.007, 9.697, 19.12], [4.762, 8.267, 19.245], [5.835, 2.793, 19.279], [3.688, 1.021, 23.372], [6.081, 6.277, 21.372], [4.834, 9.768, 22.953], [-0.481, 8.315, 19.137], [2.006, 7.94, 19.719], [8.55, 1.289, 17.773], [-0.415, 6.269, 22.946], [3.204, 4.436, 17.9], [0.707, 2.542, 19.352], [2.072, 1.027, 19.717], [2.247, 8.019, 21.841], [4.83, 6.27, 22.953], [7.172, 2.825, 17.634], [-0.78, 1.832, 16.221], [7.494, 8.02, 21.854], [3.275, 4.009, 15.831], [6.08, 9.77, 21.368], [5.468, 6.369, 19.249], [3.364, 6.271, 21.553], [8.942, 4.522, 23.374], [8.997, 4.452, 16.014], [0.883, 8.022, 23.319], [4.721, 0.962, 19.489], [8.61, 6.272, 21.56], [0.837, 6.382, 19.03], [3.408, 1.07, 17.847], [4.638, 4.505, 19.541], [2.25, 4.52, 21.838], [3.906, 6.253, 17.888], [1.206, 5.085, 17.378], [0.837, 2.771, 21.355], [-0.39, 0.799, 18.997], [0.884, 4.516, 23.312], [0.249, 3.62, 16.362], [2.252, 1.019, 21.838], [7.498, 4.521, 21.852], [8.943, 1.02, 23.372], [8.613, 2.772, 21.56], [-0.411, 9.766, 22.945], [9.321, 7.722, 16.297], [7.5, 1.02, 21.85], [0.883, 1.017, 23.309], [3.104, 1.404, 15.754], [8.401, 7.735, 18.186], [0.834, 6.275, 21.359], [8.941, 8.017, 23.376], [6.086, 2.775, 21.366], [0.22, 8.329, 16.315], [7.3, 4.2, 12.678], [0.78, 8.245, 14.834], [0.852, 0.824, 15.811], [3.268, 8.066, 18.039], [0.152, 9.792, 16.713], [2.929, 2.765, 14.994], [2.525, 9.826, 17.829], [5.256, 10.418, 17.218], [6.318, 9.032, 15.329], [5.456, 2.137, 13.895], [-1.097, 5.974, 18.656], [7.147, 3.217, 13.769], [6.148, 5.232, 12.639], [8.106, 2.659, 15.354], [7.231, 8.094, 19.756], [1.766, 2.524, 17.655], [6.503, 10.09, 16.322], [1.362, 2.876, 14.769], [1.481, 6.258, 13.213]]}, "run_times": ["melt and quench of 2 cells with the learned potential PET-MAD, 64 runs (164 atoms): 2,331 to 5,961 s each on 4 vCPUs (AMD EPYC, Intel Xeon).", "r²SCAN relaxation, 128 runs (164 atoms): 110 to 1,378 s each on 16 vCPUs (AMD EPYC, Intel Xeon).", "HSE06 single point, 4 runs (164 atoms): 411 to 694 s each on 16 vCPUs (AMD EPYC, Intel Xeon)."]}